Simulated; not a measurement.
{"formula": "BaSc2(P2O7)2", "space_group": "P-1", "property": "lattice thermal conductivity", "of": {"temperature_K": 600}, "method": {"name": "the phonons' Boltzmann equation with three-phonon, four-phonon and isotope scattering, and wave-like tunnelling between branches, on forces from r²SCAN", "program": "The DFT code, phono3py 4.13 and FourPhonon 1.3, with our own scripts for the force constants", "known_error": "In our test of r²SCAN near 300 K on 7 crystals with such strongly damped phonons, it was typically a factor of 1.4 from the measured value, and mostly too low."}, "notes": ["The crystal is taken as perfectly ordered, and any mixing of its elements on one kind of site, as in a solid solution, would usually lower the conductivity, and greatly if their masses differ widely.", "The conductivity is a mean over directions, for the perfect lattice as it is at 0 K, whether or not that survives to this temperature.", "The force constants were fitted to the forces in 142 randomly displaced supercells, with Born charges found by perturbation theory with r²SCAN.", "The strongest bonds set the cubic forces' share, which says little of a loosely held atom.", "The carriers' medians are weighted by the heat that each mode carries, and that of the free path needn't be the product of the other two. These medians follow whichever modes still carry the heat, so more scattering can raise them.", "Branches are counted from the lowest at each wavevector.", "The phonons' mesh has 343 wavevectors, and a listed mode's share of the heat is that of all its equivalent wavevectors together. The modes nearest Γ also stand for the longer waves that the mesh misses, so their shares, and those of the lowest frequencies, depend on the mesh. The four-phonon rates are sampled at random, so the lifetime and share of a mode that is scattered mostly that way can be far off.", "Tunnelling between branches is in the conductivity, and is left out of the shares of the heat and of the medians.", "Wavevectors q are in the reciprocal axes of the conventional cell.", "The remaining notes are on the crystal's structure and ground state.", "The gap in r²SCAN is typically 20 to 30% too narrow, by our tests."], "caution": "Some of these results are doubtful; see the notes after them.", "structure": {"cell": {"a": 6.342, "b": 6.43, "c": 8.031, "alpha": 95.88, "beta": 100.57, "gamma": 107.18}, "sites": [["Ba", "1a", 0, 0, 0], ["Sc", "2i", 0.3784, 0.6961, 0.2279], ["P", "2i", 0.1865, 0.4703, 0.8099], ["P", "2i", 0.4734, 0.2476, 0.3324], ["O", "2i", 0.0573, 0.6689, 0.2638], ["O", "2i", 0.2161, 0.6459, 0.9625], ["O", "2i", 0.2732, 0.5992, 0.6623], ["O", "2i", 0.3094, 0.3569, 0.244], ["O", "2i", 0.326, 0.3168, 0.851], ["O", "2i", 0.4287, 0.0276, 0.2184], ["O", "2i", 0.4661, 0.2311, 0.5163]], "relaxed_in": "r²SCAN", "starting_structure": "a guess, made by putting other elements into another crystal's structure, and relaxing or resizing it with learned potentials"}, "values": {"conductivity_W_per_m_K": 1.5, "conductivity_by_axis_W_per_m_K": {"a": 1.5, "b": 1.4, "c": 1.6}, "principal_conductivities_W_per_m_K": [1.4, 1.5, 1.6], "isotopically_pure_conductivity_W_per_m_K": 1.5, "conductivity_in_100_nm_grains_W_per_m_K": 1.4, "conductivity_by_axis_within_one_100_nm_grain_W_per_m_K": {"a": 1.5, "b": 1.4, "c": 1.4}, "frequency_below_which_heat_is_carried_in_100_nm_grains_cm-1": {"50%": 96, "90%": 505}, "percent_of_heat_by_the_lowest_three_branches_in_100_nm_grains": 41, "lattice_thermal_diffusivity_mm2_per_s": 0.61, "isochoric_heat_capacity_MJ_per_m3_K": 2.46, "heat_carriers": {"median_free_path_nm": 2.8, "median_speed_km_per_s": 2.5, "median_lifetime_ps": 1.3, "percent_of_heat_capacity_that_carries_half_the_heat": 2.1}, "frequency_below_which_heat_is_carried_cm-1": {"50%": 82, "90%": 408}, "percent_of_heat_by_frequency_cm-1": {"0 to 100": 57, "100 to 200": 18, "200 to 300": 9, "300 to 400": 5, "400 to 500": 2, "500 to 600": 3, "600 to 700": 0, "700 to 800": 0, "800 to 900": 0, "900 to 1000": 1, "over 1000": 5}, "percent_of_heat_by_branch": {"1": 12, "2": 19, "3": 17, "4": 6, "5": 3, "6": 4, "7 to 63": 40}, "modes_that_carry_the_most_heat": [{"branch": 2, "at": "q = (0, 0, 1/7)", "equivalent_wavevectors": 2, "frequency_cm-1": 20, "speed_km_per_s": 3.2, "lifetime_ps": 33, "percent_of_heat": 3.8}, {"branch": 1, "at": "q = (0, 0, 1/7)", "equivalent_wavevectors": 2, "frequency_cm-1": 18, "speed_km_per_s": 2.7, "lifetime_ps": 45, "percent_of_heat": 3.8}, {"branch": 3, "at": "q = (0, 0, 1/7)", "equivalent_wavevectors": 2, "frequency_cm-1": 33, "speed_km_per_s": 5.0, "lifetime_ps": 12, "percent_of_heat": 3.4}, {"branch": 2, "at": "q = (1/7, 0, −1/7)", "equivalent_wavevectors": 2, "frequency_cm-1": 30, "speed_km_per_s": 3.5, "lifetime_ps": 12, "percent_of_heat": 2.0}, {"branch": 2, "at": "q = (0, 1/7, −1/7)", "equivalent_wavevectors": 2, "frequency_cm-1": 33, "speed_km_per_s": 3.5, "lifetime_ps": 10, "percent_of_heat": 1.7}, {"branch": 1, "at": "q = (1/7, 0, 0)", "equivalent_wavevectors": 2, "frequency_cm-1": 25, "speed_km_per_s": 3.4, "lifetime_ps": 9.1, "percent_of_heat": 1.6}, {"branch": 1, "at": "q = (1/7, −1/7, 0)", "equivalent_wavevectors": 2, "frequency_cm-1": 28, "speed_km_per_s": 2.7, "lifetime_ps": 13, "percent_of_heat": 1.5}, {"branch": 3, "at": "q = (0, 1/7, 0)", "equivalent_wavevectors": 2, "frequency_cm-1": 49, "speed_km_per_s": 5.1, "lifetime_ps": 3.5, "percent_of_heat": 1.4}], "heat_capacity_weighted_anharmonic_linewidth_percent_of_frequency": 4.0, "cubic_forces_at_classical_thermal_displacements_percent_of_harmonic": 18, "four_phonon_percent_of_heat_carrying_phonons_scattering": 18, "tunnelling_percent_of_conductivity": 33}, "ground_state": {"method": "r²SCAN", "program": "dft", "energy_above_hull_meV_per_atom": 0, "magnetic_order": "none"}, "notes_on_the_results": {"notes": ["The direction of the lowest principal value lies 17° from the normal to a and c.", "The conductivity would be 18% higher without four-phonon scattering, and unchanged in the relaxation-time approximation.", "Our own correction for the longest sound waves, which phono3py's mesh samples poorly, gives 8% of the conductivity.", "The grains' walls are taken to scatter every phonon. The conductivity in grains includes 0.50 W/(m K) of tunnelling, which was calculated again with the walls' scattering added to the modes' widths. The values by axis within one grain include tunnelling.", "Tunnelling isn't calculated again for the mean values without four-phonon scattering and with one isotope of each element, but is held at 0.50 W/(m K).", "By the fitted force constants, the lowest optical mode at Γ is 58 cm⁻¹, with 76% of its kinetic energy on Ba and 13% on O; and the lowest mode of the waves that double the cell, at q = (0, 0, 1/2), is 38 cm⁻¹, moving the atoms mostly along a, with 64% of its kinetic energy on Ba and 19% on O. Under 40 cm⁻¹ the fit can be off by tens of cm⁻¹, and can hide a weak instability. A mode can be low because its atoms are heavy, so these shares needn't show which atom is held most loosely.", "At 600 K its phonons are strongly damped. Heat then also shifts their frequencies, which is left out, and can change the value by a third or more.", "A separate calculation of its harmonic spectrum, by frozen waves, found no imaginary mode at its own wavevectors."]}, "run_times": {"this_property": ["Drawing of randomly displaced supercells: 5 s on 4 vCPUs (AMD EPYC).", "r²SCAN single point, 114 runs: from 7 s (105 atoms, 2 k-points) to 26 s (105 atoms, 2×2×2 k-mesh) on 16 vCPUs, summing to 23 min.", "r²SCAN single point, 32 runs (63 atoms, 4 k-points): 21 to 27 s each on 4 vCPUs (AMD EPYC), summing to 12 min.", "r²SCAN DFPT permittivity and Born charges with their ground state (21 atoms, 36 k-points, further k-points of its own for the field's response): 17 s on 16 vCPUs (AMD EPYC).", "phono3py and FourPhonon, phonon Boltzmann transport with three-phonon scattering and randomly sampled four-phonon processes, after a fit of force constants to given forces (21 atoms, 343 three-phonon q-points): 15 min on 16 vCPUs (Intel Xeon).", "Together these used 11 vCPU-hours."]}}